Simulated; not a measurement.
{"formula": "BiRe2O6", "space_group": "C2/c", "property": "electric field gradients and quadrupole couplings", "method": {"name": "r²SCAN", "program": "dft", "known_error": "In our tests on 74 crystals, 83 quadrupole couplings of various elements lay typically 10% from the measured ones, and within 25% four times in five, though small ones can be far off."}, "notes": ["The gradients are for atoms at rest. Vzz is the tensor's principal value of largest size. A coupling is the size of eQVzz/h, for the isotope's tabulated quadrupole moment Q (Stone, IAEA, INDC(NDS)-0833, 2021, and for Bi arXiv:2503.19488). A site's number counts its element's sites in the structure's order. The gradients are calculated with harder PAW data than usual, which can change the gradients at elements other than Bi by about a tenth.", "Spin–orbit coupling is left out, which can move the gradients at and beside Bi and Re. In our tests it moved some heavy elements' by next to nothing, and Bi's in Bi₂Se₃ by over half."], "caution": "Some of these results are doubtful; see the notes after them.", "structure": {"cell": {"a": 16.089, "b": 4.93, "c": 5.534, "beta": 92.3}, "sites": [["Bi", "4e", 0, 0.2241, 0.25], ["Re", "8f", 0.1817, 0.265, 0.8897], ["O", "8f", 0.0709, 0.096, 0.9175], ["O", "8f", 0.1397, 0.4738, 0.614], ["O", "8f", 0.2157, 0.0201, 0.1694]], "relaxed_in": "r²SCAN", "starting_structure": "a calculated one from the Materials Project"}, "values": {"sites": {"Bi": {"Vzz_1e21_V_per_m2": -44.7, "asymmetry": 0.32, "Vzz_axis": "along b", "isotope": "209Bi", "quadrupole_coupling_size_MHz": 456, "highest_NQR_line_MHz": 75.4}, "Re": {"Vzz_1e21_V_per_m2": 5.09, "asymmetry": 0.69, "isotope": "187Re", "quadrupole_coupling_size_MHz": 239, "highest_NQR_line_MHz": 66.6}, "O1": {"Vzz_1e21_V_per_m2": -8.52, "asymmetry": 0.59, "isotope": "17O", "quadrupole_coupling_size_MHz": 5.27, "highest_NQR_line_MHz": 1.49}, "O2": {"Vzz_1e21_V_per_m2": 5.16, "asymmetry": 0.68, "isotope": "17O", "quadrupole_coupling_size_MHz": 3.19, "highest_NQR_line_MHz": 0.891}, "O3": {"Vzz_1e21_V_per_m2": 5.14, "asymmetry": 0.79, "isotope": "17O", "quadrupole_coupling_size_MHz": 3.18, "highest_NQR_line_MHz": 0.87}}}, "ground_state": {"method": "r²SCAN", "program": "dft", "energy_above_hull_meV_per_atom": 0, "magnetic_order": "none"}, "notes_on_the_results": {"notes": ["By Löwdin's projections, Bi's p orbital along the axis of Vzz holds 0.66 electrons, and the two across it 0.51 each on average. These counts move charge from anions to cations, so they compare only between sites with like neighbours, and to about 0.03 electron. In our tests an imbalance of under 0.2 electron followed the gradient poorly.", "At Re, O1, O2 and O3, a coarser mesh of k-points may change the gradient by up to a quarter, or by 0.04 × 10²¹ V/m² where it is small."]}, "run_times": {"this_property": ["r²SCAN single point with electric field gradients, 2 runs (18 atoms, 800 eV cutoff): 32 s (400 k-points) and 57 s (864 k-points) on 16 vCPUs (AMD EPYC).", "r²SCAN single point (18 atoms, 400 k-points): 18 s on 16 vCPUs (AMD EPYC).", "Together these used 29 vCPU-minutes."]}}